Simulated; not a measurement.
{"formula": "Pb6Se5S", "space_group": "C2/m", "property": "band gap", "method": {"name": "HSE06, without phonons or spin–orbit coupling, but for the values that name the coupling", "program": "dft", "known_error": "In our tests on 56 compounds of Tl, Pb or Bi, HSE06 without spin–orbit coupling missed the measured gap by 0.5 eV on average, and was usually too wide."}, "notes": ["The change that spin–orbit coupling makes to the gap is from HSE06 made self-consistent with it.", "The gap with the coupling is the one to compare with measurement.", "In our tests on 16 gaps under 4 eV, HSE06 with the coupling was 0.2 eV narrower than measured on average, and it can be 1 eV narrower in an ionic crystal.", "Coordinates of k are in the reciprocal axes of the conventional cell."], "caution": "Some of these results are doubtful; see the notes after them.", "structure": {"cell": {"a": 7.481, "b": 12.962, "c": 7.48, "beta": 109.49}, "sites": [["Pb", "4i", 0.2554, 0, 0.7465], ["Pb", "8j", 0.2458, 0.3364, 0.7469], ["Se", "2a", 0, 0, 0], ["Se", "4g", 0, 0.3307, 0], ["Se", "4h", 0, 0.1659, 0.5], ["S", "2d", 0, 0.5, 0.5]], "relaxed_in": "r²SCAN+rVV10", "starting_structure": "a calculated one from the Alexandria database"}, "values": {"band_gap_eV": 0.73, "gap_type": "direct", "valence_top_at": "Γ", "conduction_bottom_at": "Γ", "least_direct_gap_eV": 0.73, "band_gap_with_spin_orbit_eV": 0.17, "least_direct_gap_with_spin_orbit_eV": 0.17}, "ground_state": {"method": "r²SCAN+rVV10", "program": "dft", "energy_above_hull_meV_per_atom": 3, "band_gap_eV": 0.56, "band_gap_with_spin_orbit_eV": 0.0, "magnetic_order": "none"}, "notes_on_the_results": {"notes": ["The valence bands are as high at the zone-boundary point k = (0, 1, 0), to within 0.01 eV.", "In so narrow a gap the coupling may have inverted the bands, which this calculation doesn't check."]}, "run_times": {"this_property": ["HSE06 single point with band energies (12 atoms, 60 k-points, bands at 3 k-points): 36 s on 32 vCPUs (Intel Xeon).", "HSE06 single point with band energies, 2 runs (12 atoms, bands at 3 k-points): 19 s (18 k-points) and 32 s (3×3×3 k-mesh) on 16 vCPUs (Intel Xeon).", "HSE06+SOC single point with band energies, 3 runs (12 atoms, 3×3×3 k-mesh): from 3.0 min (bands at 2 k-points) to 3.1 min (bands at 5 k-points) on 32 vCPUs (Intel Xeon), summing to 9.0 min.", "Together these used 5.4 vCPU-hours."]}}